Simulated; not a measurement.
{"material": "ErAs on AlN(10-10)", "family": "contacts to nitride semiconductors", "design": {"semiconductor": "AlN", "face": "(10-10)", "contact": "ErAs"}, "name": "ErAs on AlN(10-10)", "semiconductor": "AlN", "semiconductor_face": "(10-10)", "contact": "ErAs", "contact_structure": "rock salt", "contact_space_group": "Fm-3m", "spin": "none, so any magnetic order is left out", "terminating_element": null, "segregated_element": null, "method": "Periodic cells of alternating semiconductor and contact, each with two interfaces and its own orientation of the contact, which takes the strain. The learned potential PET-MAD chose each cell's endings and arrangement. Our DFT code then relaxed all but the semiconductor's middle in r²SCAN (PAW, 480 eV). A barrier joins r²SCAN's Fermi level to the bulk's HSE06 band edges through the electrostatic potential in that middle, with spin–orbit coupling in the valence edge. It and the interface energy are means of the cell's two interfaces. The interface energy is against the bulk semiconductor and the strained contact, whose strain energy is the learned potential's, at the chemical potentials given, which are in the middle of any range that is left free, and against the pure element for any added atoms. That with no reservoir has each cell at the potentials that favour it least, of those that the two crystals allow. A relaxation has settled once its forces are under 0.12 eV/Å and the next step promises under 0.03 eV, or once they are under 0.35 eV/Å and two steps have gained under 0.03 eV.", "check_against_measurements": {"summary": "This method failed its comparison with measurements on such contacts. Against published electron barriers of 13 contacts on GaN and AlN, it was 1.16 eV off (root mean square), though studies of n-type and p-type layers differ by more than that among themselves. Within one study, the difference between two contacts was 1.00 eV off, which is worse than the 0.42 eV of predicting none. AlGaN₂, BN, most compounds and interface energies are unchecked. That comparison came before the search was made to favour stoichiometric faces, and a rerun of most of its cases was still worse than predicting none. The calculated gaps of GaN and AlN are 3.15 and 5.61 eV, against a measured 3.43 (Liu et al., MRS Proceedings) and 6.02 (Physical Review B 82, 075208, 2010). So these values are this method's, and aren't known to be a real contact's.", "properties": {}}, "known_limit": "Where our DFT code holds a lanthanide's 4f shell in the core, it uses pslibrary's PAW files with an added f projector. That projector was set by agreement with VASP, so a repeat in VASP isn't wholly independent.", "notes": ["with one cell, the barrier is that of the arrangement found, and another search could give a different one", "arsenic's chemical potential is against its layers as r²SCAN relaxed them, which lie much further apart than in grey arsenic", "the 4f electrons of Er are held in the core, as for a trivalent atom", "every interface is clean and at 0 K; the search lets the outer 3 to 4 Å of each crystal mix, which for a reactive metal can take up most or all of the contact, as that may be only 11 Å thick", "the search is short and can miss the lowest arrangement, and the barriers have no image lowering or band bending", "the k-mesh is shifted to leave out the zone's centre, so states at a band's very edge aren't sampled; a negative barrier means that the Fermi level lies in the band, and its size is rough", "VASP supplied the band edges' small steps from the k-mesh to the true extrema, and the spin–orbit shift", "the learned potential was given Y in place of Er", "in choosing the cells, any more or less N than a stoichiometric face has was priced at whichever end of the semiconductor's range of chemical potentials favours it least"], "electron_barrier_eV": 2.65, "hole_barrier_eV": 2.96, "hse06_band_gap_eV": 5.61, "interface_energy_J_per_m2": 2.3, "interface_energy_with_no_reservoir_J_per_m2": 2.31, "values_are": "means over the cells", "cells_without_a_result": 0, "barrier_standard_error_eV": 0.27, "barrier_standard_error_is": "from the 0.27 eV by which such a contact's cells usually scatter", "chemical_potentials_against_the_elements_eV": {"Al": -1.63, "N": -1.63, "Er": -1.8, "As": -1.8}, "cells": [{"contact_face": "(110)", "contact_strains_percent": [6.0, -6.3], "area_angstrom2": 46.3, "formula": "Al53As13Er13N53", "electron_barrier_eV": 2.65, "hole_barrier_eV": 2.96, "interface_energy_J_per_m2": 2.3, "k_mesh": [6, 4, 1], "largest_force_eV_per_angstrom": 0.068, "relaxation_settled": true, "thickest_mixed_layer_angstrom": 0.0, "contact_atoms": 26, "contact_atoms_over_3.6_angstrom_from_the_semiconductors": 20, "structure_from_the_learned_potential": {"lattice_angstrom": [[3.106, 4.974, 0.0], [-6.212, 4.974, 0.0], [1.419, 2.474, 38.847]], "species": ["Er", "Er", "As", "As", "As", "Er", "N", "N", "N", "Al", "Al", "Al", "Al", "Al", "N", "N", "N", "Al", "N", "N", "Al", "Al", "Al", "N", "Al", "N", "N", "N", "Al", "Al", "Al", "N", "Al", "N", "Al", "N", "Al", "N", "Al", "N", "Al", "N", "Al", "N", "Al", "N", "Al", "N", "Al", "N", "Al", "N", "Al", "N", "Al", "N", "Al", "N", "Al", "N", "Al", "N", "Al", "N", "Al", "N", "Al", "N", "Al", "N", "Al", "N", "Al", "N", "Al", "N", "Al", "N", "Al", "N", "Al", "N", "Al", "N", "Al", "N", "Al", "N", "Al", "N", "Al", "Al", "N", "N", "N", "Al", "N", "Al", "Al", "Al", "N", "N", "Al", "N", "N", "N", "Al", "Al", "Al", "Al", "N", "N", "Er", "As", "Er", "As", "As", "Er", "Er", "As", "Er", "As", "Er", "As", "Er", "As", "Er", "As", "Er", "As", "Er", "As"], "cartesian_positions_angstrom": [[-4.732, 6.529, -15.428], [-1.499, 4.252, -15.404], [-3.219, 9.031, -15.308], [0.128, 6.702, -15.279], [-3.138, 5.434, -13.497], [-1.546, 7.875, -13.23], [-3.019, 8.11, -11.24], [-3.198, 3.032, -11.223], [-0.006, 3.078, -11.22], [-3.105, 4.894, -11.166], [-0.024, 4.84, -10.993], [-3.076, 9.892, -10.949], [-4.637, 7.496, -10.439], [-1.582, 2.508, -10.431], [1.54, 5.576, -10.361], [-1.571, 5.555, -10.301], [-4.625, 5.604, -10.3], [-1.556, 7.46, -10.242], [1.568, 3.088, -8.567], [-1.569, 3.061, -8.558], [1.55, 4.976, -8.483], [-1.568, 4.946, -8.476], [-4.641, 4.994, -8.474], [-1.556, 8.068, -8.481], [0.002, 2.508, -7.658], [-0.0, 0.606, -7.633], [-0.007, 5.563, -7.628], [-3.1, 5.581, -7.607], [0.006, 7.466, -7.614], [-3.117, 7.482, -7.611], [-3.105, 4.983, -5.808], [-3.103, 3.086, -5.831], [-0.0, 0.017, -5.818], [-3.11, 8.067, -5.829], [0.0, 4.979, -5.815], [0.001, 3.082, -5.851], [-1.553, 7.475, -4.931], [-1.553, 5.576, -4.931], [1.553, 2.501, -4.931], [-4.659, 5.576, -4.931], [-1.553, 2.501, -4.931], [1.553, 5.576, -4.931], [-1.553, 4.988, -3.138], [-1.553, 3.089, -3.138], [-4.659, 4.988, -3.138], [-1.553, 8.062, -3.138], [1.553, 4.988, -3.138], [1.553, 3.089, -3.138], [-3.106, 2.501, -2.242], [0.0, 5.576, -2.242], [-3.106, 7.475, -2.242], [-3.106, 5.576, -2.242], [0.0, 2.501, -2.242], [0.0, 0.602, -2.242], [0.0, 4.988, -0.448], [0.0, 3.089, -0.448], [-3.106, 4.988, -0.448], [-3.106, 3.089, -0.448], [0.0, 0.014, -0.448], [-3.106, 8.062, -0.448], [-1.553, 2.501, 0.448], [1.553, 5.576, 0.448], [-1.553, 7.475, 0.448], [-1.553, 5.576, 0.448], [1.553, 2.501, 0.448], [-4.659, 5.576, 0.448], [1.553, 4.988, 2.242], [1.553, 3.089, 2.242], [-1.553, 4.988, 2.242], [-1.553, 3.089, 2.242], [-4.659, 4.988, 2.242], [-1.553, 8.062, 2.242], [0.0, 2.501, 3.138], [0.0, 0.602, 3.138], [-3.106, 2.501, 3.138], [0.0, 5.576, 3.138], [-3.106, 7.475, 3.138], [-3.106, 5.576, 3.138], [0.0, 0.014, 4.931], [-3.106, 8.062, 4.931], [0.0, 4.988, 4.931], [0.0, 3.089, 4.931], [-3.106, 4.988, 4.931], [-3.106, 3.089, 4.931], [1.549, 2.506, 5.819], [-4.667, 5.581, 5.831], [-1.553, 2.499, 5.823], [1.554, 5.572, 5.859], [-1.548, 7.473, 5.81], [-1.547, 5.575, 5.833], [-4.676, 4.989, 7.609], [-1.544, 4.982, 7.611], [-1.533, 8.065, 7.6], [-1.552, 3.088, 7.624], [1.542, 3.086, 7.625], [1.559, 4.982, 7.659], [-3.111, 5.585, 8.472], [-3.089, 7.489, 8.454], [0.014, 7.47, 8.52], [-0.018, 2.492, 8.522], [0.003, 5.574, 8.578], [-0.003, 0.598, 8.604], [-3.173, 4.963, 10.215], [-3.015, 8.122, 10.236], [-0.002, 3.099, 10.293], [-3.159, 3.056, 10.318], [-0.087, 4.979, 10.363], [-6.06, 5.036, 10.447], [1.613, 2.651, 11.029], [-1.573, 7.319, 11.105], [-1.69, 5.414, 11.226], [-4.536, 5.777, 11.228], [-1.543, 2.953, 11.917], [1.51, 5.058, 12.353], [-3.304, 5.581, 13.215], [-1.523, 7.961, 13.386], [-1.566, 4.135, 15.04], [-3.351, 9.09, 15.109], [-0.058, 6.623, 15.265], [-4.919, 6.62, 15.191], [-3.241, 5.367, 17.197], [1.437, 5.361, 17.3], [-0.144, 2.897, 17.248], [-1.702, 7.867, 17.212], [-3.224, 9.095, 19.326], [-1.707, 4.131, 19.332], [-0.149, 6.62, 19.316], [-4.776, 6.617, 19.329], [-0.134, 2.884, 21.456], [-1.683, 7.859, 21.424], [-3.237, 5.373, 21.464], [1.409, 5.379, 21.373]]}, "structure_relaxed_in_r2scan": {"lattice_angstrom": [[3.106, 4.974, 0.0], [-6.212, 4.974, 0.0], [1.428, 2.436, 38.625]], "species": ["Er", "Er", "As", "As", "As", "Er", "N", "N", "N", "Al", "Al", "Al", "Al", "Al", "N", "N", "N", "Al", "N", "N", "Al", "Al", "Al", "N", "Al", "N", "N", "N", "Al", "Al", "Al", "N", "Al", "N", "Al", "N", "Al", "N", "Al", "N", "Al", "N", "Al", "N", "Al", "N", "Al", "N", "Al", "N", "Al", "N", "Al", "N", "Al", "N", "Al", "N", "Al", "N", "Al", "N", "Al", "N", "Al", "N", "Al", "N", "Al", "N", "Al", "N", "Al", "N", "Al", "N", "Al", "N", "Al", "N", "Al", "N", "Al", "N", "Al", "N", "Al", "N", "Al", "N", "Al", "Al", "N", "N", "N", "Al", "N", "Al", "Al", "Al", "N", "N", "Al", "N", "N", "N", "Al", "Al", "Al", "Al", "N", "N", "Er", "As", "Er", "As", "As", "Er", "Er", "As", "Er", "As", "Er", "As", "Er", "As", "Er", "As", "Er", "As", "Er", "As"], "cartesian_positions_angstrom": [[-4.701, 6.566, -15.402], [-1.538, 4.303, -15.394], [-3.209, 9.11, -15.232], [0.092, 6.73, -15.241], [-3.119, 5.485, -13.454], [-1.544, 7.918, -13.269], [-3.018, 8.13, -11.226], [-3.192, 3.038, -11.211], [-0.006, 3.1, -11.192], [-3.107, 4.896, -11.164], [-0.028, 4.866, -11.0], [-3.068, 9.911, -10.982], [-4.63, 7.509, -10.444], [-1.584, 2.518, -10.432], [1.547, 5.586, -10.35], [-1.575, 5.56, -10.276], [-4.625, 5.617, -10.288], [-1.558, 7.463, -10.261], [1.57, 3.095, -8.552], [-1.568, 3.064, -8.542], [1.554, 4.982, -8.499], [-1.569, 4.951, -8.484], [-4.642, 4.997, -8.489], [-1.554, 8.071, -8.478], [0.004, 2.511, -7.663], [0.001, 0.608, -7.628], [-0.004, 5.563, -7.623], [-3.101, 5.581, -7.602], [0.004, 7.467, -7.622], [-3.115, 7.484, -7.619], [-3.106, 4.983, -5.818], [-3.104, 3.085, -5.823], [-0.001, 0.018, -5.828], [-3.109, 8.067, -5.821], [0.001, 4.98, -5.825], [0.001, 3.083, -5.841], [-1.553, 7.475, -4.931], [-1.553, 5.576, -4.931], [1.553, 2.501, -4.931], [-4.659, 5.576, -4.931], [-1.553, 2.501, -4.931], [1.553, 5.576, -4.931], [-1.553, 4.988, -3.138], [-1.553, 3.089, -3.138], [-4.659, 4.988, -3.138], [-1.553, 8.062, -3.138], [1.553, 4.988, -3.138], [1.553, 3.089, -3.138], [-3.106, 2.501, -2.242], [0.0, 5.576, -2.242], [-3.106, 7.475, -2.242], [-3.106, 5.576, -2.242], [0.0, 2.501, -2.242], [0.0, 0.602, -2.242], [0.0, 4.988, -0.448], [0.0, 3.089, -0.448], [-3.106, 4.988, -0.448], [-3.106, 3.089, -0.448], [0.0, 0.014, -0.448], [-3.106, 8.062, -0.448], [-1.553, 2.501, 0.448], [1.553, 5.576, 0.448], [-1.553, 7.475, 0.448], [-1.553, 5.576, 0.448], [1.553, 2.501, 0.448], [-4.659, 5.576, 0.448], [1.553, 4.988, 2.242], [1.553, 3.089, 2.242], [-1.553, 4.988, 2.242], [-1.553, 3.089, 2.242], [-4.659, 4.988, 2.242], [-1.553, 8.062, 2.242], [0.0, 2.501, 3.138], [0.0, 0.602, 3.138], [-3.106, 2.501, 3.138], [0.0, 5.576, 3.138], [-3.106, 7.475, 3.138], [-3.106, 5.576, 3.138], [0.0, 0.014, 4.931], [-3.106, 8.062, 4.931], [0.0, 4.988, 4.931], [0.0, 3.089, 4.931], [-3.106, 4.988, 4.931], [-3.106, 3.089, 4.931], [1.548, 2.506, 5.83], [-4.667, 5.58, 5.824], [-1.552, 2.498, 5.834], [1.554, 5.57, 5.852], [-1.549, 7.473, 5.82], [-1.547, 5.574, 5.826], [-4.679, 4.991, 7.619], [-1.543, 4.984, 7.622], [-1.538, 8.065, 7.596], [-1.551, 3.088, 7.622], [1.539, 3.086, 7.622], [1.56, 4.982, 7.67], [-3.111, 5.586, 8.462], [-3.094, 7.491, 8.472], [0.011, 7.473, 8.528], [-0.019, 2.491, 8.542], [0.004, 5.576, 8.568], [-0.002, 0.599, 8.6], [-3.182, 4.973, 10.223], [-3.021, 8.125, 10.232], [-0.002, 3.1, 10.302], [-3.172, 3.064, 10.301], [-0.079, 4.982, 10.369], [-6.054, 5.042, 10.475], [1.614, 2.67, 11.065], [-1.582, 7.313, 11.097], [-1.689, 5.408, 11.207], [-4.523, 5.794, 11.226], [-1.578, 2.984, 11.876], [1.517, 5.124, 12.31], [-3.292, 5.562, 13.226], [-1.557, 7.986, 13.343], [-1.583, 4.14, 14.999], [-3.32, 9.071, 15.118], [-0.08, 6.656, 15.209], [-4.902, 6.644, 15.12], [-3.246, 5.381, 17.14], [1.432, 5.378, 17.182], [-0.141, 2.907, 17.166], [-1.694, 7.872, 17.16], [-3.24, 9.105, 19.214], [-1.696, 4.151, 19.223], [-0.133, 6.632, 19.208], [-4.786, 6.618, 19.225], [-0.132, 2.893, 21.313], [-1.684, 7.87, 21.254], [-3.241, 5.385, 21.315], [1.417, 5.385, 21.27]]}}], "run_times": ["structure search with the learned potential PET-MAD (132 atoms): 518 s on 16 vCPUs (AMD EPYC).", "r²SCAN relaxation in our DFT code (132 atoms): 153 s on 16 vCPUs (AMD EPYC).", "r²SCAN single point in our DFT code (132 atoms): 335 s on 16 vCPUs (AMD EPYC)."]}